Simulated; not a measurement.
{"formula": "Ba4Hf3S10", "space_group": "I4/mmm", "property": "point defect", "of": {"defect": "Hf vacancy", "site_is_one_of": [["Hf", "2a", 0, 0, 0], ["Hf", "4e", 0, 0, 0.1425]]}, "method": {"name": "r²SCAN+rVV10 supercell at one k-point, searched from several starting structures in PBEsol, corrected for its size, and set against HSE06's band edges", "program": "VASP 6.6.1, with our DFT code for the band edges and the permittivity, and pydefect 0.10.1 for the correction", "known_error": "This sort of defect wasn't checked systematically, but donors' levels deeper than 0.1 eV were 0.4 eV from measured ones on average, and anion vacancies' 0.6 eV; formation energies were 0.5 eV off for Schottky and Frenkel pairs, nearly all in halides, and a like calculation of neutral oxygen vacancies was 0.8 eV off."}, "notes": ["Charges from +2 to −4 were calculated, in a supercell of 68 atoms whose images lie 9.9 Å apart. There, at one mean-value k-point, away from Γ, VASP relaxed 42 defect structures with PBEsol, and then, with r²SCAN+rVV10, the best at each charge that the defect held. A relaxation stops, often at its first step in the second functional, once it is predicted to gain under 4 meV more in the first or 8 meV in the second, and that gain is counted. One that runs out of steps may have up to 50 meV left. The size correction (after Kumagai and Oba) uses a static permittivity of 25 to 54 by axis."], "caution": "Some of these results are doubtful; see the notes after them.", "values": {"stable_charges": null, "transition_levels": null, "formation_energy_with_fermi_level_at_valence_band_top_eV": null, "formation_energy_with_fermi_level_in_mid_gap_eV": null}, "structure": {"cell": {"a": 4.962, "c": 35.46}, "sites": [["Ba", "4e", 0, 0, 0.2999], ["Ba", "4e", 0, 0, 0.4322], ["Hf", "2a", 0, 0, 0], ["Hf", "4e", 0, 0, 0.1425], ["S", "4c", 0, 0.5, 0], ["S", "4e", 0, 0, 0.0703], ["S", "4e", 0, 0, 0.2125], ["S", "8g", 0, 0.5, 0.1389]], "relaxed_in": "r²SCAN+rVV10", "starting_structure": "a calculated one from the Materials Project"}, "ground_state": {"method": "r²SCAN+rVV10", "program": "our DFT code", "energy_above_hull_meV_per_atom": 10, "magnetic_order": "none"}, "notes_on_the_results": {"notes": ["The band edges are HSE06's, by our DFT code, 1.4 eV apart. Aligned by the mean electrostatic potential, HSE06's valence-band top lies 0.35 eV below r²SCAN+rVV10's, and its conduction-band bottom 0.15 eV above r²SCAN+rVV10's, whose gap is 0.95 eV with the supercell's settings. These values leave out spin–orbit coupling, which narrows the ground state's gap by 0.02 eV. Unless it is said below, a deep level stays put while those edges move, so its depth changes by that edge's shift.", "The defect's levels aren't settled, since the perfect crystal itself gains by the distortion that the defect sets off.", "What follows is what came out all the same, and none of it is settled. Started from the distortion around one of the defect's states, the perfect supercell falls by 0.37 eV in PBEsol, and each state's energy may hold a gain of that kind. As the Fermi level rises through the gap, the defect's charge goes from +2 to 0, then −4. (+2/0) lies 0.75 eV above the valence-band top and 0.69 eV below the conduction-band bottom. It takes more than one electron at once (negative U), and there the charge +1 lies 0.32 eV higher. (0/−4) lies 1.09 eV above the valence-band top and 0.35 eV below the conduction-band bottom. It takes more than one electron at once (negative U), and there the charge −1 lies 0.44 eV higher, −2 lies 0.22 eV higher and −3 lies 0.53 eV higher.", "At a charge of −4, its 6 nearest S (at first 2.49 Å away) move about 0.05 Å outwards. At a charge of 0, one S atom nearby moves 1.9 Å, and then has 2 S at 2.08 Å. At a charge of +2, one S atom nearby moves 2.6 Å, into the empty site, and then has 3 S at 2.02 to 2.12 Å.", "At a charge of −2 it can rearrange, but the best such structure that was found misses being stable by 0.22 eV where it comes nearest: one S atom nearby moves 1.5 Å, and then has 1 S at 2.07 Å.", "Formation energy, not settled: 1.33 eV with the Fermi level in mid-gap (−0.12 eV at the valence-band top and −0.03 eV at the conduction-band bottom), under the conditions of growth that favour the defect most, with a chemical potential, counted from the element at 0 K, of −5.53 eV for Hf, in equilibrium with solid BaHfS₃ from the Materials Project and solid BaS₃ from the Materials Project. Under the conditions that favour it least, it costs 4.38 eV more. Where the energy is below zero, the defect would form until it had moved the Fermi level. These energies put the crystal 10 meV per atom above its competing phases of other formulas, which is within the functional's error, so it is taken as level with them, which narrows the chemical potentials' range or fixes them.", "At a charge of +1 the defect can capture an electron from the conduction-band bottom, which frees 1.02 eV. Its luminescence isn't settled, since its levels aren't, so these numbers are only for information. The atoms then move, by 3.4 amu^½ Å in mass-weighted distance, and give 0.47 eV to phonons, so the emission peaks at 0.55 eV. Of that relaxation, 0.16 eV is the correction for the cell's size, mostly for the ions' polarisation beyond it. The motion and its forces are only those within the cell. By the forces that set off that motion, the phonons' mean energy is 34 meV, and so the Huang–Rhys factor is 14. That makes the band 0.30 eV wide at half its height in the cold, and 0.39 eV at 300 K. The two states' parabolas cross 0.16 eV up, which is the classical barrier to capture without light. Any error in HSE06's gap passes into these energies. This capture is at the level (+1/0), 0.43 eV above the valence-band top and 1.02 eV below the conduction-band bottom. That isn't among the levels above, since the state at a charge of +1 misses being stable by 0.32 eV where it comes nearest. In that state, with one unpaired electron and 71% of the atoms' spin on four S, one S atom nearby moves 1.9 Å, and then has 2 S at 2.03 Å.", "It didn't settle on every site, so a lower one may have been missed. At a charge of −2 or above, the vacancy's holes can bond the anions around it in many ways. So further starting structures brought those anions together, or moved one towards the empty site. The most promising new structures, if any, were also relaxed in r²SCAN+rVV10, and count where it finds them clearly lower. A still lower one isn't ruled out.", "At a charge of +2 it has in effect become S on Hf's site beside a vacancy of S. No barrier to that change was calculated, so a plain vacancy may persist, with other levels. Only the nearest neighbours are listed, so longer bonds may be left out.", "The remaining notes are on the crystal's structure and ground state.", "At its size, the gap in r²SCAN+rVV10 is typically 20 to 40% too narrow, by our tests, and can be under half the real one."]}, "run_times": {"this_property": ["Our DFT code, r²SCAN single point, 2 runs (17 atoms): 6 s (25 k-points) and 17 s (128 k-points) on 4 vCPUs (Intel Xeon 6975P-C).", "Our DFT code, r²SCAN single point with band energies, 2 runs (17 atoms, 49 k-points): 16 s (bands at 4 k-points) and 47 s (bands at 44 k-points) on 4 vCPUs.", "Our DFT code, r²SCAN single point with band energies (17 atoms, 49 k-points, bands at 7 k-points): 5 s on 16 vCPUs (AMD EPYC).", "Our DFT code, HSE06 single point with band energies, 2 runs (17 atoms, 49 k-points, bands at 1 k-point): 3.4 to 3.9 min each on 16 vCPUs (AMD EPYC).", "Our DFT code, r²SCAN DFPT Γ-point phonons, permittivity and Born charges with their ground state (17 atoms, 49 k-points, 200-point k-mesh for the density and further k-points of its own for the field's response): 2.7 min on 16 vCPUs (AMD EPYC).", "pydefect, finite-size charge corrections, 37 runs: 2 to 5 s each on 4 vCPUs, summing to 1.9 min.", "Its runs, timed or not, include those on the perfect crystal, and any on an element, but not those behind its hull of competing phases."]}}